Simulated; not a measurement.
{"formula": "Fr2KScCl6", "space_group": "Fm-3m", "property": "spin–orbit splittings at the band edges", "method": {"name": "r²SCAN with spin–orbit coupling", "program": "dft", "known_error": "In our tests on 11 semiconductors with no atom heavier than tellurium, r²SCAN's split-off energies were typically 5% under the measured ones (in Carrier and Wei, arXiv:cond-mat/0403409), while its gaps are usually too narrow, and its spin splittings have had only one test against measurement (Sakano et al., arXiv:1205.3005)."}, "notes": ["The bands, and so the gap, were made self-consistent with spin–orbit coupling, with no atom moved.", "The crystal has an inversion, which with time reversal keeps every level twofold, so no band's spins are split.", "The remaining notes are on the crystal's structure and ground state.", "Nearly all the compounds of Fr from which the hull is built are copies of like elements' compounds, so a missing competing phase is likelier than usual.", "The gap of a halide in r²SCAN+rVV10 is typically 25 to 35% too narrow, by our tests."], "values": {"r²SCAN_gap_without_the_coupling_eV": 4.55, "r²SCAN_gap_with_the_coupling_eV": 4.53, "valence_top_at": "Γ", "conduction_bottom_at": "X", "valence_spin_splitting_meV": 0, "valence_spin_splitting_coefficient_α_eV_Å": 0, "conduction_spin_splitting_meV": 0, "conduction_spin_splitting_coefficient_α_eV_Å": 0}, "structure": {"cell": {"a": 10.854}, "sites": [["Fr", "8c", 0.25, 0.25, 0.25], ["K", "4a", 0, 0, 0], ["Sc", "4b", 0.5, 0.5, 0.5], ["Cl", "24e", 0.2714, 0, 0]], "relaxed_in": "r²SCAN+rVV10", "starting_structure": "a guess, made by putting other elements into another crystal's structure, with its cell estimated from like compounds, by learned potentials and a fit to DFT's volumes"}, "ground_state": {"method": "r²SCAN+rVV10", "program": "dft", "energy_above_hull_meV_per_atom": 0, "magnetic_order": "none"}, "notes_on_the_results": {"notes": ["Without the coupling, the valence edge at Γ is a threefold level. With it, the second pair of levels there lies under 1 meV lower than the first, and the third 63 meV lower. The closest fit to one threefold level has a split-off energy of 63 meV. That doesn't count as a value, since without the coupling another level lies only 210 meV beyond it, and may be among those pairs.", "Without the coupling, the conduction edge at X has three levels within 278 meV. With it, the second pair of levels there lies 269 meV higher than the first, and the third 287 meV higher. The closest fit to one threefold level has a split-off energy of 26 meV. That doesn't count as a value, since unrelated levels can fit so small an energy by chance."]}, "run_times": {"this_property": ["r²SCAN single point, 2 runs (10 atoms): 9 s (3×3×3 k-mesh) and 9 s (5×5×5 k-mesh) on 4 vCPUs (Intel Xeon).", "r²SCAN single point with band energies, 2 runs (10 atoms, 3×3×3 k-mesh): 11 s (bands at 5 k-points) and 14 s (bands at 21 k-points) on 4 vCPUs (Intel Xeon).", "r²SCAN+SOC single point with band energies (10 atoms, 3×3×3 k-mesh, with a search for the band edges over many further k-points): 54 s on 16 vCPUs (Intel Xeon).", "Together these used 17 vCPU-minutes."]}}